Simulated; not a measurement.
{"formula": "Ge(SeO3)2", "space_group": "P2_1/c", "property": "core-level binding energy in X-ray photoemission", "of": {"line": "Se 3d5/2"}, "method": {"name": "HSE06 without the valence electrons' spin–orbit coupling, with a core electron taken out of one atom in a supercell of 36 atoms, and the valence electrons relaxed (ΔSCF)", "program": "dft", "known_error": "In our tests without moments, this calculation in HSE06 put 15 measured lines of elements past Ti too low by 0.4 to 2.8 eV, so only differences between one element's crystals should be set against measurements."}, "notes": ["The hole leaves the supercell charged. The DFT code adds 0.78 eV for its periodic images, with the electrons' permittivity of 3.1 to 3.6 that it gives in r²SCAN.", "Counted from the valence band's top, an energy tells as much of that top as of the atom's charge, and a spectrum that is counted from the Fermi level would lie higher.", "The energies are the calculation's own, with no measured line to set their scale. In the supercell, the DFT code's search for a lower state of the electrons was off. Satellites, vibrations and surfaces are left out.", "The remaining notes are on the crystal's structure and ground state.", "The gap in r²SCAN is typically 20 to 30% too narrow, by our tests."], "values": {"binding_energy_from_the_valence_band_top_eV": 55.48, "counted_from": "the valence band's top"}, "structure": {"cell": {"a": 5.067, "b": 6.879, "c": 8.83, "beta": 124.1}, "sites": [["Ge", "2a", 0, 0, 0], ["Se", "4e", 0.3106, 0.1727, 0.7964], ["O", "4e", 0.1951, 0.0891, 0.242], ["O", "4e", 0.2882, 0.7128, 0.5872], ["O", "4e", 0.2839, 0.1604, 0.9828]], "relaxed_in": "r²SCAN", "starting_structure": "a calculated one from the Materials Project"}, "ground_state": {"method": "r²SCAN", "program": "dft", "energy_above_hull_meV_per_atom": 0, "magnetic_order": "none"}, "notes_on_the_results": {"notes": ["The same calculation in plain r²SCAN gives 56.98 eV. Part of that difference is the core's own, and alike in all of the element's crystals.", "The energies include +0.06 eV, by which a finer search of the k-points moves their zero in the ground state's own functional."]}, "run_times": {"this_property": ["HSE06 single point (18 atoms, 16 k-points): 16 s on 16 vCPUs (AMD EPYC).", "r²SCAN DFPT permittivity and Born charges with their ground state (18 atoms, 40 k-points, further k-points of its own for the field's response): 12 s on 16 vCPUs (AMD EPYC).", "pydefect, image-charge correction: 2 s on 4 vCPUs (AMD EPYC).", "HSE06 ΔSCF core-level binding energy from a ground state and a spin-polarised core-hole run (36 atoms, 8 k-points): 9.3 min on 16 vCPUs (AMD EPYC).", "r²SCAN single point (18 atoms, 16 k-points): 6 s on 4 vCPUs (AMD EPYC).", "r²SCAN ΔSCF core-level binding energy from a ground state and a spin-polarised core-hole run (36 atoms, 8 k-points): 36 s on 16 vCPUs (AMD EPYC).", "Together these used 2.8 vCPU-hours."]}}